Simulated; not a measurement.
{"material": "amorphous La₂O₃", "defect": "interstitial N", "method": "These results are calculated by density functional theory, in the hybrid HSE06 unless a key names another functional. The film is modelled by 6 periodic cells, with no surface, which were chosen from 9 for a low energy and a wide gap. First the learned potential PET-MAD-S 1.6 quenched them from the melt at about 400 K/ps, with springs to keep hot anions from pairing. r²SCAN then aged each by keeping whichever of over 100 local disturbances lowered it, and r²SCAN+rVV10 relaxed it to zero stress. Plain r²SCAN then relaxed its atoms once more. Each site is a random hollow of a cell. The film only relaxes about the defect, and isn't melted or annealed with it, so an impurity that was there during growth may be bonded otherwise. The search can move the defect by a bond or more, and to another place at each charge. Our plane-wave PAW DFT code relaxed each charge at fixed volume and spin, first in r²SCAN (500 eV) from distorted starts and from the neighbouring charges' structures, and then in HSE06 (450 eV) from the best of those, at Γ. Spin–orbit coupling and zero-point motion are left out. Charged cells have Kumagai and Oba's correction, and vertical levels that of Gake et al., both in our own code, with the film's dielectric constants from perturbation theory in r²SCAN, at Γ in one to three of its cells.", "known_error": "In our tests, mostly on vacancies, H and main-group guests in oxides and nitrides, a site's thermodynamic level in HSE06 moved by 0.05 eV in VASP at the same structures (root mean square), by 0.2 in a cell four times as large, and by 0.2 with 60% more starts, which moved a mean of six sites by 0.1. Most hardly moved, and a few by 1 eV or more. Those starts moved HSE06's vertical levels by 0.4 eV, and formation energies in both HSE06 and r²SCAN by 0.2, apart from two sites in Si₃N₄. Where we compared them, HSE06's gaps of such cells lay from about 1.5 eV under measured ones (SiO₂ and AlN) to about 1 over (Nb₂O₅), so whether a level near an edge is in a real film's gap isn't settled.", "check_against_measurements": "In HSE06, eleven vertical levels in amorphous oxides were 0.9 eV from measured absorption, photoemission and detrapping energies (root mean square), which misses our bar of 0.6, though an absorption also has the attraction that these leave out. The error in a change was 1.2 eV, against 2.1 for predicting none. HSE06's thermodynamic levels in two silicate glasses failed against redox potentials in melts: under 80% of pairs were in order, and changes were worse than predicting none. A melt compensates each charge and these cells don't, and the errors follow the defect's charge, by about 1 eV for each unit.", "definitions": "A level is the Fermi level at which two relaxed charges are equal in energy, whatever barrier lies between them. A vertical level keeps the atoms of its first charge, and has no attraction between electron and hole. Each method's edges are its own highest filled and lowest empty levels of the same cell with nothing added. They can be tail states, and they and the film's own traps can lie on the miscoordinated atoms that a fast quench leaves. U is the level at which a charge gains an electron less that at which it loses one. It is given only at sites where every carrier is on or beside the defect, so its mean needn't be the difference of the mean levels. A carrier counts as spread if under about half of it lies in a sphere of 15 atoms' volume. So small a cell can't hold a shallow, hydrogen-like state. A state with no unpaired electron is spin-restricted. Each method has its own state of each charge, which is the lowest that it found, except that one with a spread carrier has to be 0.7 eV lower to count, and one with a carrier trapped elsewhere 0.5 eV. Charges that weren't tried can be lower, as the film itself can trap further carriers. A bond is any contact within 0.45 Å of the covalent radii's sum that no third atom bridges at over 80°. Formation energies have the Fermi level at the method's own valence edge, and exchange atoms with N₂ molecules. They leave out what the glass itself gained, where undoing the defect shows a gain. An atom's spin or share is that in its Voronoi cell.", "charges_tried": ["+1", "0", "−1", "−2", "−3"], "site": "4 of 6", "place_angstrom": [5.39, 11.23, 6.1], "the_host_cells_atoms_by_number_of_bonds_in_r2scan": {"La": {"5": 1, "6": 29, "7": 12}, "O": {"3": 2, "4": 48, "5": 13}}, "structure_before_relaxing_made_from_the_r2scan_host": {"lattice_angstrom": [[11.757, 0.444, 0.135], [0.454, 12.668, -0.64], [0.139, -0.635, 12.331]], "positions_angstrom": {"La1": [8.71, 5.43, 1.19], "La2": [9.55, 11.95, 7.87], "La3": [7.86, 2.36, 2.75], "La4": [1.95, 3.36, 6.98], "La5": [11.93, 8.4, 2.04], "La6": [4.25, 1.99, 0.21], "La7": [7.84, 1.66, 11.31], "La8": [10.74, 0.7, 5.07], "La9": [5.92, 7.7, 11.26], "La10": [7.96, 8.59, 8.49], "La11": [1.58, 0.22, 9.69], "La12": [5.89, 8.88, 5.01], "La13": [4.77, 3.44, 4.09], "La14": [8.48, 4.96, 9.33], "La15": [11.64, 6.86, 7.69], "La16": [9.58, 9.23, 5.08], "La17": [0.75, 4.05, 10.49], "La18": [1.77, 1.39, 3.23], "La19": [6.97, 2.6, 7.31], "La20": [8.02, 5.66, 5.15], "La21": [7.64, 12.29, 4.85], "La22": [10.27, 7.35, 11.23], "La23": [2.16, 4.77, 1.53], "La24": [5.25, -0.96, 9.1], "La25": [11.74, 10.65, 10.45], "La26": [5.3, 6.48, 2.18], "La27": [1.14, 10.42, 6.13], "La28": [3.4, 10.69, 11.77], "La29": [4.45, 4.34, 10.56], "La30": [5.99, 12.09, 1.92], "La31": [3.02, 10.23, 2.89], "La32": [3.41, 8.79, 8.27], "La33": [8.03, 10.83, 11.3], "La34": [2.44, 7.03, 4.78], "La35": [10.4, 11.67, 1.53], "La36": [8.1, 8.89, 1.88], "La37": [10.56, 2.59, 7.92], "La38": [-0.41, 4.47, 4.18], "La39": [3.42, 0.09, 6.18], "La40": [2.16, 7.85, -0.99], "La41": [11.33, 1.46, 12.9], "La42": [5.42, 6.02, 7.64], "O43": [1.22, 5.28, 5.9], "O44": [2.26, 9.37, 10.19], "O45": [12.27, 3.6, 2.28], "O46": [11.42, 0.79, 2.72], "O47": [8.13, 8.54, 11.21], "O48": [9.83, 7.42, 1.35], "O49": [8.14, 11.16, 1.25], "O50": [3.04, 2.19, 5.17], "O51": [7.15, 7.37, 3.6], "O52": [9.23, 4.46, 3.45], "O53": [9.61, 6.99, 8.87], "O54": [2.68, 3.68, -0.59], "O55": [0.21, 11.49, 8.22], "O56": [11.57, 2.82, 5.55], "O57": [4.14, 5.89, 12.44], "O58": [7.67, 10.12, 3.98], "O59": [8.8, 4.18, 7.06], "O60": [11.78, 2.26, 10.63], "O61": [3.45, 11.12, 7.32], "O62": [9.78, 4.99, 11.3], "O63": [6.14, 4.03, 8.84], "O64": [3.19, -0.22, 2.12], "O65": [0.87, 6.11, 3.08], "O66": [4.05, 6.95, 9.64], "O67": [11.14, 9.86, 0.01], "O68": [1.39, 9.01, 4.0], "O69": [4.2, 7.62, 6.37], "O70": [7.09, 7.39, 6.56], "O71": [13.69, 14.31, 7.12], "O72": [5.5, 10.52, 0.1], "O73": [5.76, 9.51, 9.17], "O74": [6.49, 4.34, 2.66], "O75": [6.12, 1.35, 4.09], "O76": [7.22, -0.28, 10.12], "O77": [0.99, 5.61, 12.44], "O78": [6.4, 1.03, 0.96], "O79": [5.87, 2.76, 11.55], "O80": [8.88, 1.02, 6.71], "O81": [3.78, -0.25, 10.81], "O82": [12.29, 7.08, 9.96], "O83": [5.61, 0.5, 7.2], "O84": [6.84, 6.63, 9.42], "O85": [1.34, 8.31, 6.98], "O86": [6.98, 7.05, 0.62], "O87": [3.42, 2.74, 2.22], "O88": [8.81, 0.43, 3.86], "O89": [9.71, -0.54, 12.38], "O90": [10.12, 6.95, 5.48], "O91": [10.69, 11.2, 5.74], "O92": [6.01, 4.39, 5.95], "O93": [0.95, -0.69, 11.87], "O94": [3.63, 5.39, 3.43], "O95": [8.66, 2.35, 9.26], "O96": [4.29, 8.31, 3.43], "O97": [7.96, 10.53, 6.83], "O98": [9.0, 3.03, 0.78], "O99": [5.02, 11.23, 4.12], "O100": [2.27, 9.46, 0.83], "O101": [10.22, 9.7, 2.94], "O102": [9.67, 10.15, 9.38], "O103": [11.62, 4.51, 8.41], "O104": [2.73, 4.11, 9.02], "O105": [1.92, 11.98, 4.32], "N106": [5.39, 11.23, 6.1]}}, "gap_in_hse06_ev": 4.81, "gap_in_r2scan_ev": 3.78, "levels": [{"charges": "+1/0", "above_valence_edge_in_hse06_ev": 2.08, "below_conduction_edge_in_hse06_ev": 2.74, "above_valence_edge_in_r2scan_ev": 1.2}, {"charges": "0/−1", "above_valence_edge_in_hse06_ev": 2.28, "below_conduction_edge_in_hse06_ev": 2.53, "above_valence_edge_in_r2scan_ev": 1.36}, {"charges": "−1/−2", "above_valence_edge_in_hse06_ev": 3.48, "below_conduction_edge_in_hse06_ev": 1.33, "above_valence_edge_in_r2scan_ev": 2.73}, {"charges": "−2/−3", "above_valence_edge_in_hse06_ev": 2.66, "below_conduction_edge_in_hse06_ev": 2.15, "above_valence_edge_in_r2scan_ev": 1.86}, {"charges": "−1/−3", "above_valence_edge_in_hse06_ev": 3.07, "below_conduction_edge_in_hse06_ev": 1.74, "above_valence_edge_in_r2scan_ev": 2.29}], "vertical_levels": [{"from_charge": "0", "to_charge": "+1", "above_valence_edge_in_hse06_ev": 0.56, "below_conduction_edge_in_hse06_ev": 4.25}, {"from_charge": "0", "to_charge": "−1", "above_valence_edge_in_hse06_ev": 3.88, "below_conduction_edge_in_hse06_ev": 0.93}, {"from_charge": "−1", "to_charge": "0", "above_valence_edge_in_hse06_ev": 0.65, "below_conduction_edge_in_hse06_ev": 4.16}, {"from_charge": "−2", "to_charge": "−1", "above_valence_edge_in_hse06_ev": 0.83, "below_conduction_edge_in_hse06_ev": 3.98}, {"from_charge": "−2", "to_charge": "−3", "above_valence_edge_in_hse06_ev": 4.12, "below_conduction_edge_in_hse06_ev": 0.69}, {"from_charge": "−3", "to_charge": "−2", "above_valence_edge_in_hse06_ev": 1.47, "below_conduction_edge_in_hse06_ev": 3.35}], "u_by_charge_in_hse06_ev": {"0": 0.21, "−1": 1.2, "−2": -0.82}, "states_in_hse06": [{"charge": "+1", "unpaired_electrons": 0, "carriers": "on or beside the defect", "lowest_of_the_charges_tried_at_fermi_levels": "below 2.08 eV", "formation_energy_in_hse06_ev": 0.57, "formation_energy_in_r2scan_ev": 1.38, "correction_included_in_hse06_ev": 0.1, "bonds_of_the_added_N": "O at 1.43, O at 1.45, La at 2.72 Å", "new_bonds_between_anions": ["O61–N106 at 1.43 Å", "O99–N106 at 1.45 Å"], "other_minima": [{"uncorrected_energy_over_this_in_hse06_ev": 0.13, "unpaired_electrons": 2}, {"uncorrected_energy_over_this_in_hse06_ev": 1.06, "unpaired_electrons": 0}], "unpaired_electrons_tried_in_either_method": [0, 2], "starts": {"HSE06": 4, "r²SCAN": 28}, "largest_force_ev_per_angstrom": 0.015, "relaxed_positions_of_atoms_that_moved_over_0.15_angstrom": {"La1": [8.54, 5.43, 1.16], "La5": [11.73, 8.33, 2.01], "La6": [4.39, 2.09, 0.16], "La9": [6.04, 7.84, 11.15], "La10": [8.11, 8.49, 8.24], "La11": [1.67, 0.37, 9.86], "La12": [5.74, 8.83, 5.07], "La14": [8.32, 4.93, 9.44], "La15": [11.4, 6.67, 7.58], "La16": [10.38, 9.23, 5.16], "La17": [0.89, 4.06, 10.42], "La24": [5.27, -1.06, 9.22], "La27": [1.37, 10.59, 6.36], "La31": [2.84, 10.17, 3.02], "La32": [2.6, 7.99, 8.37], "La33": [8.12, 10.71, 11.16], "La34": [2.27, 6.94, 4.68], "La37": [10.38, 2.72, 7.8], "La38": [-0.44, 4.31, 4.08], "La39": [3.48, 0.25, 6.27], "La40": [2.19, 7.88, -0.73], "O43": [1.07, 5.22, 5.79], "O47": [8.32, 8.44, 11.54], "O51": [7.02, 7.48, 3.6], "O53": [9.6, 6.87, 8.98], "O55": [0.3, 11.59, 8.31], "O57": [3.86, 5.71, 12.65], "O58": [6.36, 10.7, 3.7], "O60": [11.9, 2.34, 10.82], "O61": [3.44, 11.43, 7.62], "O62": [9.58, 5.02, 11.35], "O64": [3.18, -0.47, 2.39], "O65": [0.73, 6.03, 2.98], "O66": [4.06, 6.89, 9.88], "O68": [1.02, 8.94, 3.85], "O69": [3.76, 7.16, 6.52], "O70": [6.86, 7.34, 6.52], "O71": [14.27, 14.38, 7.24], "O73": [6.56, 9.67, 9.47], "O77": [0.84, 5.62, 12.32], "O78": [6.49, 1.16, 0.96], "O79": [6.01, 2.87, 11.53], "O82": [12.54, 7.28, 9.72], "O83": [5.71, 0.3, 7.19], "O85": [0.73, 8.32, 6.72], "O86": [6.78, 7.06, 0.61], "O90": [9.99, 6.95, 5.59], "O91": [10.99, 11.42, 5.76], "O96": [4.1, 8.25, 3.53], "O97": [8.44, 10.29, 6.45], "O99": [3.82, 10.31, 5.71], "O101": [9.96, 9.72, 2.99], "O104": [2.81, 4.27, 8.96], "N106": [3.76, 10.13, 7.15]}}, {"charge": "0", "unpaired_electrons": 1, "carriers": "on or beside the defect", "lowest_of_the_charges_tried_at_fermi_levels": "above 2.08 eV and below 2.28 eV", "formation_energy_in_hse06_ev": 2.64, "formation_energy_in_r2scan_ev": 2.58, "bonds_of_the_added_N": "O at 1.36, La at 2.83, La at 2.97 Å", "new_bonds_between_anions": ["O61–N106 at 1.36 Å"], "atoms_with_most_spin": [{"atom": "N106", "spin": 0.72}, {"atom": "O61", "spin": 0.23, "from_the_added_atom_angstrom": 1.4, "bonds": "N at 1.36, La at 2.56, La at 2.60, La at 2.65, La at 2.81 Å"}], "other_minima": [{"uncorrected_energy_over_this_in_hse06_ev": 0.08, "unpaired_electrons": 1}], "unpaired_electrons_tried_in_either_method": [1, 3], "starts": {"HSE06": 2, "r²SCAN": 24}, "largest_force_ev_per_angstrom": 0.016, "relaxed_positions_of_atoms_that_moved_over_0.15_angstrom": {"La4": [2.07, 3.7, 7.05], "La9": [6.09, 7.76, 11.21], "La10": [8.08, 8.42, 8.24], "La12": [5.9, 9.14, 5.0], "La14": [8.41, 4.93, 9.52], "La15": [11.32, 6.76, 7.56], "La16": [9.54, 9.48, 5.0], "La20": [7.89, 5.81, 5.19], "La21": [7.58, 12.45, 4.82], "La22": [10.44, 7.29, 11.28], "La24": [5.31, -1.14, 9.08], "La26": [5.26, 6.58, 2.31], "La29": [4.48, 4.34, 10.73], "La32": [2.63, 7.85, 8.38], "La33": [8.15, 10.68, 11.1], "La34": [2.21, 6.88, 4.76], "La37": [10.46, 2.76, 7.74], "La38": [-0.42, 4.15, 3.97], "La39": [3.44, 0.34, 6.15], "La40": [2.25, 7.86, -0.72], "La42": [5.34, 5.87, 7.71], "O43": [0.74, 5.15, 5.72], "O47": [8.36, 8.4, 11.55], "O49": [8.14, 11.2, 1.1], "O50": [2.93, 2.34, 5.12], "O51": [7.15, 7.51, 3.64], "O52": [9.16, 4.67, 3.53], "O53": [9.63, 6.87, 9.09], "O56": [11.4, 2.66, 5.53], "O57": [3.93, 5.72, 12.72], "O58": [7.58, 10.33, 3.84], "O59": [8.87, 4.32, 7.16], "O60": [11.9, 2.24, 10.73], "O64": [3.27, -0.14, 2.01], "O65": [0.74, 6.05, 3.02], "O66": [4.14, 6.82, 9.94], "O69": [3.23, 6.13, 6.81], "O70": [6.56, 7.46, 6.55], "O71": [14.23, 14.51, 7.24], "O72": [5.41, 10.31, 0.32], "O73": [6.5, 9.66, 9.6], "O74": [6.43, 4.47, 2.76], "O82": [12.56, 7.34, 9.72], "O85": [0.97, 8.16, 6.77], "O89": [9.78, -0.53, 12.22], "O90": [9.52, 7.46, 6.1], "O96": [4.2, 8.31, 3.72], "O101": [10.19, 9.8, 2.83], "O104": [2.78, 4.18, 9.19], "N106": [3.9, 9.99, 7.02]}}, {"charge": "−1", "unpaired_electrons": 0, "carriers": "on or beside the defect", "lowest_of_the_charges_tried_at_fermi_levels": "above 2.28 eV and below 3.07 eV", "formation_energy_in_hse06_ev": 4.92, "formation_energy_in_r2scan_ev": 3.94, "correction_included_in_hse06_ev": 0.0, "bonds_of_the_added_N": "O at 1.49, La at 2.51, La at 2.56, La at 2.58, La at 2.62 Å", "new_bonds_between_anions": ["O61–N106 at 1.49 Å"], "other_minima": [{"uncorrected_energy_over_this_in_hse06_ev": 0.21, "unpaired_electrons": 0}], "unpaired_electrons_tried_in_either_method": [0, 2], "starts": {"HSE06": 3, "r²SCAN": 29}, "largest_force_ev_per_angstrom": 0.048, "relaxed_positions_of_atoms_that_moved_over_0.15_angstrom": {"La12": [5.75, 8.97, 5.14], "La32": [3.27, 8.65, 8.16], "La39": [3.55, -0.01, 6.12], "O47": [8.24, 8.49, 11.44], "O60": [11.89, 2.29, 10.81], "O61": [3.33, 11.26, 7.46], "O69": [4.11, 7.35, 6.38], "O71": [13.43, 14.42, 7.21], "O72": [5.41, 10.42, 0.23], "O73": [6.22, 9.69, 9.56], "O97": [8.12, 10.47, 6.83], "O99": [5.04, 11.36, 3.89], "N106": [4.25, 10.41, 6.67]}}, {"charge": "−2", "unpaired_electrons": 1, "carriers": "on or beside the defect", "formation_energy_in_hse06_ev": 8.4, "formation_energy_in_r2scan_ev": 6.67, "correction_included_in_hse06_ev": 0.1, "bonds_of_the_added_N": "La at 2.36, La at 2.43, La at 2.50, La at 2.69 Å", "atoms_with_most_spin": [{"atom": "N106", "spin": 0.76}, {"atom": "O61", "spin": 0.16, "from_the_added_atom_angstrom": 2.3, "bonds": "La at 2.40, La at 2.41, La at 2.51, La at 2.80, La at 2.88 Å"}], "other_minima": [{"uncorrected_energy_over_this_in_hse06_ev": 0.26, "unpaired_electrons": 1}], "unpaired_electrons_tried_in_either_method": [1], "starts": {"HSE06": 2, "r²SCAN": 25}, "largest_force_ev_per_angstrom": 0.041, "relaxed_positions_of_atoms_that_moved_over_0.15_angstrom": {"La32": [3.37, 8.79, 8.09], "La39": [3.62, -0.15, 6.17], "O47": [8.24, 8.48, 11.55], "O50": [3.09, 2.07, 5.28], "O57": [4.24, 5.98, 12.36], "O60": [11.86, 2.34, 10.93], "O61": [3.03, 11.5, 7.45], "O66": [4.11, 7.07, 9.56], "O69": [4.09, 7.34, 6.37], "O71": [13.22, 14.57, 7.34], "O72": [5.33, 10.36, 0.31], "O73": [6.31, 9.75, 9.68], "O91": [10.77, 11.29, 5.64], "O97": [8.29, 10.39, 6.78], "O99": [5.04, 11.27, 3.88], "N106": [4.88, 10.25, 6.74]}}, {"charge": "−3", "unpaired_electrons": 0, "lowest_of_the_charges_tried_at_fermi_levels": "above 3.07 eV", "formation_energy_in_hse06_ev": 11.07, "formation_energy_in_r2scan_ev": 8.53, "correction_included_in_hse06_ev": 0.36, "bonds_of_the_added_N": "La at 2.28, La at 2.34, La at 2.49, La at 2.52 Å", "unpaired_electrons_tried_in_either_method": [0], "starts": {"HSE06": 1, "r²SCAN": 12}, "largest_force_ev_per_angstrom": 0.04, "relaxed_positions_of_atoms_that_moved_over_0.15_angstrom": {"La9": [5.91, 7.77, 11.5], "La10": [7.81, 8.61, 8.47], "La12": [5.92, 8.87, 5.29], "La24": [5.16, -1.04, 9.21], "La26": [5.31, 6.59, 2.31], "La28": [3.44, 10.71, 11.62], "La31": [3.25, 10.08, 2.78], "La36": [7.96, 8.94, 1.93], "O47": [8.12, 8.54, 11.5], "O60": [11.81, 2.31, 10.8], "O61": [3.13, 11.35, 7.29], "O64": [3.3, -0.22, 1.97], "O68": [1.44, 9.01, 3.83], "O69": [4.04, 7.28, 6.41], "O70": [7.13, 7.19, 6.64], "O71": [13.34, 14.52, 7.21], "O72": [5.63, 9.69, 1.39], "O73": [5.72, 10.18, 10.77], "O74": [6.48, 4.35, 2.81], "O81": [3.6, -0.09, 10.75], "O84": [6.81, 6.71, 9.58], "O85": [1.24, 8.3, 6.79], "O86": [6.99, 6.91, 0.69], "O91": [10.8, 11.3, 5.59], "O96": [4.25, 8.24, 3.72], "O97": [8.5, 10.2, 6.79], "O100": [2.48, 9.47, 0.69], "O102": [9.65, 10.12, 9.54], "N106": [5.6, 9.53, 7.68]}}]}